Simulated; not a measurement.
{"material": "amorphous Al₀.₈Ca₀.₂O₁.₄ on monolayer WSe₂", "family": "amorphous insulators on monolayer channels", "design": {"channel": "WSe2", "host": "Al", "guest": "Ca", "share": 0.2, "nitrogen": 0}, "what": "one cell of amorphous Al₀.₈Ca₀.₂O₁.₄", "formula": "Al40Ca10O70", "method": "Quenched from the melt with the learned potential PET-MAD, which also gave the vibrations, and relaxed with its cell in r²SCAN (our DFT code). The gap with vibrations is from one snapshot, so its difference from the gap at rest is noisy. A gap is at Γ. It passes over one filled level for every 20 anions, and up to as many empty ones that are spread over fewer than ten atoms. Our DFT code is version 0.2.0, and VASP is version 6.6.1, in our patched build r10. PET-MAD gives forces in two ways, as the gradient of its energy and by a quicker direct prediction, which needn't agree with it. This cell was quenched with the gradient, and the glasses in the method's own check against measurements with the direct forces. The optical permittivity is from r²SCAN in VASP.", "check_against_measurements": {"summary": "This method failed its check, against 20 barriers for holes by photoemission on MoS₂ and WS₂ of one or more layers. A change of insulator was 1.31 eV off (root mean square), where 0.5 was allowed and predicting no change gives 1.28. The values were 1.0 eV off, and the worst, one each of TiO₂ and ZnO, 2.5 eV. Three changes of channel on silica were 0.95 eV off, against 0.57. Six conduction edges by internal photoemission were from 0.4 eV too low to 1.4 eV too high. These figures are from before hydrogen was tethered to the anions in the melt. The channel's gap, which the barrier for electrons subtracts, is unchecked, as are the density, the permittivity and the bonds.", "properties": {}}, "caveats": ["By our own rule, a cell is partly crystallised if its cations' strongest Bragg peak is over half a perfect crystal's. Glassy ones have 0.15 to 0.4 of it, and some lie between.", "The hybrid's gaps of these glasses can miss those of real films by about 2 eV either way. Silica's is 9.9 eV against a measured 8.9 (Afanas'ev and Stesmans, 2000)."], "quench_ps": 13.8, "partly_crystallised": false, "density_g_cm3": 2.832, "optical_permittivity_zz": 2.689, "gap_ev": {"r2scan": 4.183, "hse06": 5.243, "dielectric_dependent_pbe0": 7.164, "dielectric_dependent_pbe0_with_vibrations": 7.182}, "cations": {"Al": {"anions_around": 4.325, "median_bond_angstrom": 1.784}, "Ca": {"anions_around": 5.8, "median_bond_angstrom": 2.421}}, "largest_force_left_ev_angstrom": 0.039, "structure_from_learned_potential": {"lattice_angstrom": [[11.527, 0.0, 0.0], [0.0, 11.527, 0.0], [0.0, 0.0, 11.527]], "sites_fractional": [["Ca", 0.8477, 0.0897, 0.7221], ["Al", 0.0693, 0.4829, 0.0631], ["Al", 0.5963, 0.8879, 0.7711], ["Al", 0.0756, 0.0755, 0.8491], ["Ca", 0.6037, 0.7554, 0.0486], ["O", 0.7521, 0.8955, 0.7517], ["O", 0.5683, 0.7668, 0.8518], ["O", 0.1769, 0.0456, 0.6008], ["O", 0.7029, 0.3683, 0.0051], ["Al", 0.2703, 0.9159, 0.2663], ["O", 0.2225, 0.4901, 0.0129], ["Al", 0.4143, 0.2721, 0.078], ["O", 0.0987, 0.6241, 0.8528], ["O", 0.0045, 0.8991, 0.5405], ["Al", 0.6461, 0.3412, 0.4656], ["Al", 0.6266, 0.5454, 0.2929], ["O", 0.828, 0.0489, 0.1671], ["Al", 0.9896, 0.3482, 0.7874], ["O", 0.4631, 0.419, 0.1076], ["Al", 0.7972, 0.9028, 0.1961], ["O", 0.2191, 0.0367, 0.8707], ["O", 0.0458, 0.4033, 0.9292], ["O", 0.1776, 0.9, 0.3814], ["O", 0.193, 0.8016, 0.7104], ["O", 0.2328, 0.2794, 0.5606], ["O", 0.8746, 0.6818, 0.9275], ["Al", 0.2269, 0.7046, 0.8231], ["O", 0.9508, 0.629, 0.3465], ["Al", 0.282, 0.4691, 0.1556], ["O", 0.916, 0.5088, 0.0985], ["O", 0.7254, 0.6441, 0.7116], ["O", 0.3032, 0.0597, 0.2353], ["Al", 0.7722, 0.4969, 0.6777], ["O", 0.6884, 0.6205, 0.4043], ["O", 0.1923, 0.8553, 0.1512], ["O", 0.6126, 0.2263, 0.7756], ["O", 0.9666, 0.0824, 0.9595], ["O", 0.2952, 0.505, 0.5764], ["Al", 0.5834, 0.3508, 0.6859], ["Al", 0.5991, 0.4712, 0.0582], ["O", 0.552, 0.2505, 0.5452], ["Ca", 0.8829, 0.1609, 0.3208], ["Ca", 0.1781, 0.2761, 0.3241], ["Al", 0.4842, 0.1518, 0.8152], ["Al", 0.2929, 0.5427, 0.431], ["Ca", 0.3167, 0.9805, 0.0195], ["Al", 0.1101, 0.9935, 0.4761], ["Al", 0.8323, 0.6349, 0.4461], ["Al", 0.8127, 0.397, 0.111], ["O", 0.4079, 0.8411, 0.2547], ["O", 0.5307, 0.8863, 0.6334], ["O", 0.2989, 0.567, 0.8077], ["O", 0.4126, 0.1318, 0.6788], ["Al", 0.8024, 0.7711, 0.6806], ["O", 0.3817, 0.2396, 0.3992], ["O", 0.7827, 0.2828, 0.4458], ["Al", 0.1079, 0.1889, 0.5941], ["Al", 0.5998, 0.6203, 0.813], ["O", 0.1412, 0.4996, 0.4406], ["O", 0.5939, 0.5812, 0.9605], ["O", 0.5035, 0.597, 0.6938], ["O", 0.4297, 0.364, 0.6895], ["Al", 0.6264, 0.0252, 0.9931], ["Al", 0.9538, 0.6215, 0.8133], ["O", 0.4923, 0.2228, 0.2046], ["Al", 0.718, 0.2927, 0.8728], ["Al", 0.5364, 0.9309, 0.2377], ["O", 0.3359, 0.4552, 0.3124], ["O", 0.0596, 0.1339, 0.4365], ["O", 0.8068, 0.7717, 0.5259], ["O", 0.0003, 0.9596, 0.7763], ["Ca", 0.5482, 0.7059, 0.5383], ["O", 0.8857, 0.7913, 0.1345], ["Ca", 0.5916, 0.0493, 0.5367], ["O", 0.568, 0.4124, 0.3544], ["Al", 0.9025, 0.3718, 0.4827], ["Al", 0.3833, 0.51, 0.6981], ["O", 0.1247, 0.4604, 0.2077], ["Ca", 0.0318, 0.7979, 0.2724], ["Ca", 0.8872, 0.8846, 0.9299], ["O", 0.6701, 0.435, 0.789], ["O", 0.7233, 0.1452, 0.9628], ["Al", 0.4074, 0.6872, 0.2647], ["O", 0.3847, 0.6616, 0.4137], ["Al", 0.0357, 0.5023, 0.3258], ["Al", 0.8562, 0.1397, 0.0486], ["O", 0.2872, 0.3058, 0.1572], ["Al", 0.8602, 0.912, 0.48], ["O", 0.661, 0.8513, 0.2388], ["Al", 0.3903, 0.2502, 0.5764], ["O", 0.884, 0.912, 0.3327], ["O", 0.8616, 0.5122, 0.536], ["O", 0.8517, 0.2734, 0.8033], ["O", 0.535, 0.6318, 0.2106], ["Al", 0.212, 0.7208, 0.0775], ["O", 0.0732, 0.6543, 0.087], ["O", 0.5205, 0.0279, 0.3546], ["Al", 0.0518, 0.8531, 0.6823], ["O", 0.9073, 0.4889, 0.7565], ["O", 0.2746, 0.7729, 0.9493], ["O", 0.4308, 0.197, 0.9504], ["O", 0.515, 0.9868, 0.0953], ["Al", 0.1578, 0.4176, 0.5835], ["O", 0.5441, 0.0109, 0.8546], ["O", 0.2968, 0.6332, 0.1741], ["Al", 0.4216, 0.1271, 0.3005], ["O", 0.7207, 0.9095, 0.0146], ["O", 0.9483, 0.7403, 0.7131], ["Al", 0.9206, 0.6609, 0.0687], ["O", 0.968, 0.3695, 0.3464], ["O", 0.7882, 0.0305, 0.5369], ["O", 0.1335, 0.4164, 0.734], ["Al", 0.4437, 0.348, 0.2894], ["O", 0.6626, 0.4351, 0.582], ["Ca", 0.3117, 0.9651, 0.7086], ["Al", 0.1739, 0.4847, 0.8653], ["O", 0.7034, 0.4839, 0.179], ["O", 0.0514, 0.1911, 0.7443], ["O", 0.0169, 0.3272, 0.5742], ["O", 0.8797, 0.2655, 0.134]]}, "structure_after_r2scan": {"lattice_angstrom": [[11.489, 0.082, 0.069], [0.082, 11.521, -0.12], [0.069, -0.12, 11.519]], "sites_fractional": [["Ca", 0.8436, 0.088, 0.7265], ["Al", 0.0707, 0.4839, 0.064], ["Al", 0.5944, 0.8871, 0.7731], ["Al", 0.0761, 0.0745, 0.8479], ["Ca", 0.6102, 0.7561, 0.0486], ["O", 0.7501, 0.8935, 0.753], ["O", 0.5652, 0.7675, 0.8533], ["O", 0.1798, 0.0431, 0.598], ["O", 0.7014, 0.3701, 0.004], ["Al", 0.2668, 0.9206, 0.2667], ["O", 0.2242, 0.4936, 0.0128], ["Al", 0.4139, 0.2738, 0.0767], ["O", 0.0981, 0.6237, 0.8532], ["O", 0.0034, 0.8974, 0.5425], ["Al", 0.6495, 0.3405, 0.4627], ["Al", 0.6263, 0.5485, 0.2943], ["O", 0.8278, 0.0487, 0.165], ["Al", 0.9927, 0.3464, 0.7874], ["O", 0.4621, 0.4208, 0.1123], ["Al", 0.7979, 0.906, 0.2022], ["O", 0.2203, 0.0338, 0.8682], ["O", 0.0489, 0.4029, 0.9296], ["O", 0.1738, 0.8935, 0.3798], ["O", 0.1933, 0.7977, 0.7084], ["O", 0.2345, 0.2756, 0.5613], ["O", 0.8728, 0.6826, 0.9283], ["Al", 0.2257, 0.7029, 0.8216], ["O", 0.9498, 0.627, 0.3466], ["Al", 0.283, 0.4704, 0.1556], ["O", 0.916, 0.5102, 0.0964], ["O", 0.7253, 0.6423, 0.7137], ["O", 0.2942, 0.0676, 0.2499], ["Al", 0.7734, 0.4947, 0.6782], ["O", 0.6877, 0.621, 0.4076], ["O", 0.1927, 0.8595, 0.1489], ["O", 0.6187, 0.2211, 0.7694], ["O", 0.9666, 0.0834, 0.9597], ["O", 0.3013, 0.498, 0.5741], ["Al", 0.5874, 0.3467, 0.6831], ["Al", 0.5966, 0.4742, 0.0593], ["O", 0.5558, 0.2506, 0.5421], ["Ca", 0.8879, 0.1606, 0.3169], ["Ca", 0.1798, 0.2665, 0.3177], ["Al", 0.4858, 0.1538, 0.8102], ["Al", 0.2921, 0.5444, 0.4328], ["Ca", 0.3149, 0.9681, 0.013], ["Al", 0.1083, 0.9901, 0.4768], ["Al", 0.8322, 0.6333, 0.4479], ["Al", 0.8124, 0.3996, 0.1078], ["O", 0.4052, 0.8448, 0.2544], ["O", 0.5276, 0.8843, 0.636], ["O", 0.2999, 0.5656, 0.8075], ["O", 0.4167, 0.1302, 0.6731], ["Al", 0.8015, 0.7682, 0.6813], ["O", 0.3853, 0.2482, 0.3999], ["O", 0.7876, 0.2829, 0.4413], ["Al", 0.1097, 0.187, 0.594], ["Al", 0.5969, 0.6203, 0.8134], ["O", 0.1409, 0.5029, 0.4459], ["O", 0.5889, 0.5809, 0.9601], ["O", 0.5034, 0.5961, 0.6933], ["O", 0.433, 0.3612, 0.6926], ["Al", 0.6217, 0.0276, 0.9926], ["Al", 0.9534, 0.6203, 0.8132], ["O", 0.4898, 0.2237, 0.2032], ["Al", 0.7178, 0.2935, 0.8709], ["Al", 0.5334, 0.9331, 0.2371], ["O", 0.3364, 0.4586, 0.3109], ["O", 0.058, 0.1305, 0.4387], ["O", 0.8075, 0.7713, 0.5272], ["O", 0.0001, 0.9582, 0.7763], ["Ca", 0.5441, 0.7053, 0.5397], ["O", 0.8824, 0.7923, 0.1364], ["Ca", 0.5887, 0.0483, 0.5403], ["O", 0.5719, 0.4142, 0.3538], ["Al", 0.9073, 0.369, 0.4826], ["Al", 0.3857, 0.5072, 0.6974], ["O", 0.1256, 0.4651, 0.2077], ["Ca", 0.0312, 0.7942, 0.2721], ["Ca", 0.8854, 0.8859, 0.9303], ["O", 0.6703, 0.4318, 0.7882], ["O", 0.7206, 0.1453, 0.9625], ["Al", 0.4047, 0.6909, 0.267], ["O", 0.3808, 0.665, 0.4158], ["Al", 0.0385, 0.5007, 0.3295], ["Al", 0.853, 0.1405, 0.0482], ["O", 0.2833, 0.3069, 0.1513], ["Al", 0.859, 0.9119, 0.4837], ["O", 0.6602, 0.855, 0.2371], ["Al", 0.3923, 0.2515, 0.5746], ["O", 0.8834, 0.9157, 0.3358], ["O", 0.8632, 0.511, 0.5354], ["O", 0.8544, 0.273, 0.805], ["O", 0.5347, 0.6351, 0.2136], ["Al", 0.2117, 0.7205, 0.0777], ["O", 0.072, 0.6577, 0.0889], ["O", 0.5181, 0.0308, 0.3555], ["Al", 0.0512, 0.849, 0.6818], ["O", 0.9079, 0.487, 0.7568], ["O", 0.2722, 0.7716, 0.9485], ["O", 0.4358, 0.2079, 0.9441], ["O", 0.5099, 0.9904, 0.0965], ["Al", 0.1601, 0.4152, 0.5832], ["O", 0.5395, 0.0124, 0.8547], ["O", 0.2955, 0.6366, 0.176], ["Al", 0.4206, 0.1315, 0.3022], ["O", 0.7157, 0.9108, 0.0078], ["O", 0.9482, 0.7372, 0.7129], ["Al", 0.9197, 0.6619, 0.0684], ["O", 0.9784, 0.3649, 0.348], ["O", 0.7837, 0.0286, 0.5444], ["O", 0.1362, 0.4158, 0.7338], ["Al", 0.4471, 0.3522, 0.2898], ["O", 0.6658, 0.4324, 0.5818], ["Ca", 0.3147, 0.9627, 0.7031], ["Al", 0.1758, 0.4838, 0.8654], ["O", 0.7034, 0.489, 0.1772], ["O", 0.0552, 0.1903, 0.7455], ["O", 0.0185, 0.3258, 0.5766], ["O", 0.8761, 0.2669, 0.1336]]}, "run_times": ["r²SCAN and HSE06 on the channel in our DFT code, 2 runs (3 to 12 atoms): 24 to 45 s each on 16 vCPUs (AMD EPYC, Intel Xeon).", "melt and quench of the film with PET-MAD, 16 runs (156 atoms): 1,001 to 3,223 s each on 4 vCPUs (AMD EPYC, Intel Xeon).", "relaxation of the sheet on the film with PET-MAD and D3, 16 runs (192 atoms): 408 to 915 s each on 4 vCPUs (AMD EPYC, Intel Xeon).", "r²SCAN+rVV10 relaxation of the stack in our DFT code, 16 runs (192 atoms): 63 to 142 s each on 16 vCPUs (AMD EPYC, Intel Xeon).", "melt, quench and vibrations of the glass with PET-MAD, on its energy's gradient, 6 runs (120 atoms): 3,834 to 4,713 s each on 4 vCPUs (AMD EPYC, Intel Xeon).", "r²SCAN relaxation of the glass in our DFT code, 6 runs (120 atoms): 92 to 249 s each on 16 vCPUs (AMD EPYC, Intel Xeon).", "levels of the glass in our DFT code, once with HSE06 and twice with dielectric-dependent PBE0, 6 runs (120 atoms): 157 to 395 s each on 16 vCPUs (AMD EPYC, Intel Xeon)."]}